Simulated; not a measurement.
{"material": "amorphous Ge₄₇Sb₁₉Se₃₄", "nominal_atomic_percent": {"Ge": 47.0, "Sb": 19.0, "Se": 34.0}, "how_its_cells_were_made": "A learned potential (a NEP) cooled 6 melts of about 100 atoms (starting temperature 1200 K) at 0.7 K/ps, under 0.3 GPa, and another, PET-MAD, annealed them. VASP, in r²SCAN+rVV10 without spin, then relaxed each glass's atoms and volume at 0 K. The melts were cooled under a load, which was chosen to bring six trial glasses near their measured densities. So fast a quench leaves more disorder than a real glass has, and the composition may really crystallise or unmix.", "cell": "Number 4 of 6. One cell's values scatter about the glass's.", "atoms_in_the_cell": {"Ge": 48, "Sb": 20, "Se": 35}, "structure": {"method": "A learned potential's quench, last relaxed in r²SCAN+rVV10 by our DFT code.", "cubic_cell_side_angstrom": 14.118, "positions_angstrom": {"Ge": [[2.49, 8.33, 12.38], [12.18, 0.28, 10.04], [10.8, 6.15, 1.37], [7.07, 13.13, 0.31], [4.78, 11.3, 4.76], [12.39, 7.03, 7.39], [4.57, 3.01, 6.81], [11.21, 11.96, 0.27], [1.66, 3.58, 8.67], [2.43, 10.47, 4.55], [13.08, 8.69, 9.18], [10.21, 3.84, 0.55], [9.86, 10.84, 5.09], [7.3, 13.62, 3.7], [8.06, 1.05, 11.1], [2.33, 5.92, 7.76], [5.01, 12.91, 2.92], [6.27, 2.53, 1.46], [6.04, 6.16, 6.31], [8.1, 0.61, 8.56], [13.77, 12.86, 11.27], [11.36, 8.75, 12.89], [14.1, 1.96, 9.82], [13.23, 8.59, 0.42], [3.87, 5.18, 6.07], [3.83, 6.68, 13.66], [11.19, 1.63, 1.51], [12.31, 5.43, 10.86], [12.25, 10.58, 5.73], [0.66, 7.3, 6.6], [1.43, 9.47, 0.22], [5.74, 6.85, 9.96], [8.89, 8.65, 4.6], [10.52, 6.97, 3.76], [10.52, 1.34, 11.52], [8.33, 11.53, 6.91], [3.03, 11.72, 12.02], [12.45, 8.47, 4.25], [13.88, 12.64, 6.03], [1.52, 4.35, 12.03], [7.35, 9.36, 7.66], [13.38, 3.08, 3.97], [9.24, 12.21, 3.17], [10.76, 0.73, 5.23], [10.74, 3.8, 12.17], [11.17, 13.79, 7.82], [4.73, 2.68, 3.3], [7.2, 13.66, 6.29]], "Sb": [[6.54, 2.43, 5.18], [2.67, 1.1, 0.48], [2.13, 8.48, 2.71], [4.72, 13.56, 10.93], [1.78, 12.04, 8.44], [10.02, 5.06, 5.62], [0.82, 10.51, 10.73], [6.8, 3.41, 11.99], [3.05, 4.72, 3.59], [7.41, 5.07, 4.32], [4.52, 6.92, 2.3], [6.31, 9.16, 3.82], [4.66, 11.55, 8.87], [7.59, 4.51, 0.37], [3.08, 0.65, 3.26], [4.6, 13.27, 6.58], [7.3, 5.18, 8.42], [2.07, 12.27, 0.36], [5.14, 8.62, 6.36], [0.33, 6.67, 4.03]], "Se": [[12.41, 4.85, 8.54], [5.19, 1.23, 13.86], [11.24, 7.7, 10.68], [2.54, 1.84, 7.19], [9.58, 7.63, 14.01], [4.42, 9.79, 12.17], [5.91, 2.99, 8.81], [7.21, 12.9, 11.79], [1.59, 0.04, 10.25], [9.05, 7.82, 6.87], [7.11, 8.87, 9.97], [13.21, 1.03, 5.64], [13.86, 13.24, 13.6], [11.83, 10.48, 8.13], [1.46, 9.65, 6.63], [13.99, 2.64, 12.15], [12.34, 9.87, 2.25], [9.29, 12.48, 8.94], [10.87, 10.92, 12.12], [13.14, 6.25, 0.86], [3.46, 7.43, 9.28], [10.03, 1.97, 8.07], [10.37, 0.21, 13.67], [13.6, 2.11, 1.71], [8.13, 1.43, 2.53], [8.83, 4.79, 11.07], [8.84, 11.15, 1.07], [5.09, 11.67, 0.89], [1.0, 12.24, 3.91], [5.9, 6.41, 12.38], [10.81, 3.13, 3.92], [0.36, 6.36, 11.47], [2.64, 4.6, 14.11], [3.2, 3.63, 10.54], [11.29, 13.49, 3.05]]}}, "density": {"method": "The volume that VASP's r²SCAN+rVV10 gave after the learned potential's quench.", "known_error": "It was about 4% under the measured density in 32 chalcogenide glasses and films.", "g_per_cm3": 5.13}, "thermal_conductivity": {"method": "Calculated by the harmonic theory of Allen and Feldman, in r²SCAN+rVV10 without spin, by our plane-wave PAW DFT code. That relaxed the cell's atoms again at its volume, to 0.003 eV/Å, and found its force constants by perturbation theory, at 300 eV and Γ. They were interpolated to 4×4×4 wavevectors. The long-ranged forces of the Born charges are left out in this cell, where the filled and empty levels at that k-point, which may be a defect's, lie within 0.5 eV, and the levels there are smeared by 0.05 eV. A mode's diffusivity sums its couplings to the others by the heat flux, and we gave that sum's delta function a Gaussian's standard deviation of 0.4 meV, which is four spacings of the lower half of the modes. The modes have Bose–Einstein statistics, and the structure is frozen at every temperature. Anharmonicity, the long free paths of sound waves, any electrons' heat and a film's interfaces are left out.", "known_error": "It usually reads low, and it failed its check on changes. For about 35 chalcogenide glasses and films at room temperature, it gave a median of about 0.75 of the measured value, and 0.6 to 1.15 for eight in ten. Most bulk selenides read about 0.7, as did Ge₂Sb₂Te₅, the best-measured film, while one laboratory's films and two Te-rich glasses mostly read high. It followed the changes among bulk Ge–Ga–Se glasses, but among like tellurides it did worse than assuming none. Other temperatures are unchecked, and many such glasses soften or crystallise below 600 K.", "at_300_k_w_per_m_k": 0.191, "along_x_y_and_z_at_300_k_w_per_m_k": [0.176, 0.195, 0.201], "by_temperature_w_per_m_k": {"100 K": 0.171, "150 K": 0.183, "200 K": 0.187, "250 K": 0.189, "300 K": 0.191, "400 K": 0.192, "500 K": 0.193, "600 K": 0.193}}, "run_times": ["r²SCAN+rVV10 relaxation, perturbation theory and Allen–Feldman sums in our DFT code (103 atoms): 1,006 s on 16 vCPUs (AMD EPYC)."]}